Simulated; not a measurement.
{"formula": "C12H22N4", "space_group": "P-1", "property": "Bader charges", "method": {"name": "r²SCAN+rVV10, with Bader's analysis of the density", "program": "our DFT code", "known_error": "In our tests on over 100 crystals, our DFT code's and VASP's mean charges of an element differed by 0.01 e in the median, and by about 0.3 e at most, in perchlorates, where our DFT code's match a calculation with all the electrons."}, "notes": ["Sites are numbered by element in the order of the structure's list, and are given only where an element's atoms differ by 0.05 e or more.", "A Bader charge is not an oxidation state: in a salt it's usually smaller, and in an alloy it also counts how the atoms share the space.", "Our own script averages the atoms' charges, and gives any maximum of the density on a bond between two like atoms of a non-metal or metalloid to those atoms.", "The remaining notes are on the crystal's structure and ground state.", "In a crystal of molecules, the gap in r²SCAN+rVV10 was typically 35 to 45% narrower than by G₀W₀ in our tests."], "values": {"mean_charges_e": {"C": 0.27, "H": 0.05, "N": -1.1}, "charges_of_unlike_sites_e": {"C1": 0.02, "C2": 0.0, "C3": 0.03, "C4": 0.37, "C5": 0.02, "C6": 1.17, "H1": 0.04, "H2": -0.01, "H3": 0.0, "H4": 0.45, "H5": -0.01, "H6": -0.01, "H7": 0.03, "H8": 0.05, "H9": 0.05, "H10": -0.01, "H11": 0.0, "N1": -1.29, "N2": -0.9}, "mean_basin_volumes_Å3": {"C": 7.7, "H": 6.2, "N": 13.8}}, "structure": {"cell": {"a": 5.226, "b": 5.84, "c": 10.442, "alpha": 88.94, "beta": 79.4, "gamma": 66.47}, "sites": [["C", "2i", 0.0795, 0.2508, 0.3014], ["C", "2i", 0.1324, 0.2646, 0.1525], ["C", "2i", 0.2089, 0.5584, 0.6291], ["C", "2i", 0.2214, 0.2009, 0.7769], ["C", "2i", 0.2477, 0.2858, 0.6379], ["C", "2i", 0.2289, 0.4648, 0.1044], ["H", "2i", 0.0647, 0.7065, 0.8815], ["H", "2i", 0.0936, 0.2528, 0.5907], ["H", "2i", 0.0933, 0.0625, 0.3234], ["H", "2i", 0.1409, 0.8273, 0.1034], ["H", "2i", 0.2442, 0.5993, 0.5263], ["H", "2i", 0.2497, 0.2732, 0.3405], ["H", "2i", 0.2992, -0.0028, 0.7748], ["H", "2i", 0.2976, 0.09, 0.1046], ["H", "2i", 0.3561, 0.2525, 0.8294], ["H", "2i", 0.3758, 0.5822, 0.6708], ["H", "2i", 0.4596, 0.1666, 0.5835], ["N", "2i", 0.0692, 0.7047, 0.1499], ["N", "2i", 0.4689, 0.3976, 0.0206]], "relaxed_in": "r²SCAN+rVV10", "starting_structure": "a measured one from the Crystallography Open Database"}, "ground_state": {"method": "r²SCAN+rVV10", "program": "our DFT code", "energy_above_hull_meV_per_atom": 122, "magnetic_order": "none"}, "notes_on_the_results": {"notes": ["The remaining notes are on the crystal's structure and ground state.", "Its volume ends 9% smaller than in the measured structure from which it began. The calculation leaves out thermal and zero-point expansion."]}, "run_times": {"this_property": ["Our DFT code, r²SCAN+rVV10 single point with Bader charges (38 atoms, 147 k-points): 11 s on 16 vCPUs (AMD EPYC)."]}}